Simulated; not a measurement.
{"formula": "MnWO4", "space_group": "P2/c", "property": "the electronic and static permittivities, Born charges and optical vibrations at Γ", "method": {"name": "the dielectric response, starting from the crystal as relaxed in r²SCAN+D4", "program": "our DFT code", "run_in": "PBEsol+U", "as_run": ["Perturbation theory here doesn't take r²SCAN+D4 with spin, so the crystal was relaxed again in PBEsol+U, with a U of 3.9 eV on Mn and 6.2 eV on W. Its cell is then 2.4% larger, and its gap on the k-mesh is 2.69 eV."], "in_general": "Perturbation theory gives the electronic permittivity and Born charges, without dispersion corrections. Where it can't take the ground state's functional, the crystal is relaxed in another. Harmonic vibrations give the ions' part. Against measurements, r²SCAN's electronic permittivity was typically 5% off (HSE06's 2%), at worst 31% high or 66% low, and the top frequency 3%. Across 120 crystals, r²SCAN's static permittivity was typically 4% off below 20, and 21% above. Our DFT code gives the electrons' response and force constants. A repeat uses VASP. Our own scripts take slopes where VASP gives only forces or Berry phases, impose symmetry and sum rules, find the modes, and apply Gonze and Lee's formulas.", "caveats": ["In our tests on other crystals, without a U, PBEsol's electronic permittivity was typically 10% above measurement, and more at narrow gaps."]}, "notes": ["Our DFT code calculated the response to a field and the vibrations at Γ by perturbation theory in PBEsol+U, for the relaxed crystal, in its magnetic order."], "structure": {"cell": {"a": 4.766, "b": 5.735, "c": 4.981, "beta": 90.91}, "sites": [["Mn", "2e", 0, 0.181, 0.25], ["W", "2f", 0.5, 0.6824, 0.25], ["O", "4g", 0.246, 0.1235, 0.6018], ["O", "4g", 0.2864, 0.3956, 0.0581]], "relaxed_in": "r²SCAN+D4", "starting_structure": "a measured one from the Crystallography Open Database"}, "values": {"electronic_permittivity": 5.23, "static_permittivity": 16.2, "refractive_index": 2.288, "birefringence": 0.167, "lowest_optical_vibration_at_Γ_in_cm⁻¹": 91, "highest_vibration_at_Γ_without_the_longitudinal_shift_in_cm⁻¹": 861, "highest_vibration_at_Γ_with_the_longitudinal_shift_in_cm⁻¹": 870}, "notes_on_the_results": {"notes": ["Perturbation theory here doesn't take r²SCAN+D4 with spin, so the crystal was relaxed again in PBEsol+U, with a U of 3.9 eV on Mn and 6.2 eV on W. Its cell is then 2.4% larger, and its gap on the k-mesh is 2.69 eV. In our tests on other crystals, without a U, PBEsol's electronic permittivity was typically 10% above measurement, and more at narrow gaps.", "Electronic permittivity ε∞, with the ions held: 4.90 along b, and from 5.13 to 5.67 in the plane of a and c, with a mean of 5.23. Well below the gap and above the vibrations, the mean gives a refractive index of 2.288, and the birefringence is 0.167.", "Born charges in e, as means over directions: Mn +2.85 (principal values +2.62, +2.62 and +3.31), W +6.16 (principal values +5.20, +5.83 and +7.44), O1 −2.15 (principal values −4.02, −1.45 and −0.97), O2 −2.35 (principal values −3.78, −2.29 and −0.99).", "Static permittivity, with the ions free and the cell held: 13.5 along b, and from 15.3 to 19.8 in the plane of a and c, with a mean of 16.2. Of the 11.0 that the ions add to the mean, 2.72 comes from the vibration at 266 cm⁻¹ (kinetic energy 83% O), 1.33 from that at 190 cm⁻¹ (72% Mn and 18% O) and 1.20 from that at 169 cm⁻¹ (81% Mn and 14% W). The lowest vibration that adds 0.1 or more is at 145 cm⁻¹ (48% O and 43% Mn), and adds 0.87. The polar vibrations' mean frequency, weighted by what each adds and taken over inverse squares, is 236 cm⁻¹.", "Optical vibrations at Γ, without the longitudinal shift, run from 91 to 861 cm⁻¹, and number 33. The lowest one's kinetic energy is 81% W and 11% Mn, and the highest one's 96% O. With the field that a long polar wave brings, the highest frequency in any direction is 870 cm⁻¹."]}, "run_times": {"this_calculation": ["Our DFT code, PBEsol+U single point (24 atoms, 36 k-points, spin-polarised): 48 s on 4 vCPUs (Intel Xeon).", "Our DFT code, PBEsol+U single point (24 atoms, 144 k-points, spin-polarised): 58 s on 16 vCPUs (Intel Xeon).", "Our DFT code, PBEsol+U relaxation (24 atoms, 36 k-points, spin-polarised, 7 steps): 28 s on 16 vCPUs (AMD EPYC).", "Our DFT code, PBEsol+U single point with band energies, 3 runs (24 atoms, 144 k-points, spin-polarised): from 24 s (bands at 20 k-points) to 92 s (bands at 94 k-points) on 16 vCPUs (Intel Xeon), summing to 2.9 min.", "Our DFT code, PBEsol+U DFPT Γ-point phonons, permittivity and Born charges with their ground state (24 atoms, 75 k-points, 144-point k-mesh for the field's response in a reduced basis, spin-polarised): 26 min on 16 vCPUs (Intel Xeon).", "Together these used 8.1 vCPU-hours."]}}